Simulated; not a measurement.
{"formula": "Ge5Si11", "space_group": "Cm", "property": "point defect", "of": {"defect": "Sb on Ge's site", "site": ["Ge", "2a", 0.8702, 0, 0.0582]}, "method": {"name": "r²SCAN supercell at one k-point, searched from several starting structures in PBEsol, corrected for its size, and set against HSE06's band edges", "program": "VASP 6.6.1, with our DFT code for the band edges and the permittivity, and pydefect 0.10.1 for the correction"}, "notes": ["Only the nearest neighbours are listed, so longer bonds may be left out."], "caution": "Some of these results are doubtful; see the notes after them.", "values": {"host_band_gap_eV": 1.05, "stable_charges": [1, 0], "transition_levels": [{"charges": "+1/0", "above_valence_band_eV": 1.02, "below_conduction_band_eV": 0.03, "kind": "shallow donor"}], "formation_energy_with_fermi_level_at_valence_band_top_eV": {"+1": 0.2, "0": 1.22}, "formation_energy_with_fermi_level_in_mid_gap_eV": 0.72, "growth_for_these_energies": {"favours_the_defect": "most", "chemical_potentials_from_elements_at_0_K_eV": {"Sb": 0.0, "Ge": 0.0}, "in_equilibrium_with": ["the phases into which the crystal would decompose, in its place", "elemental Ge", "elemental Sb"]}}, "structure": {"cell": {"a": 27.809, "b": 3.895, "c": 13.492, "beta": 113.83}, "sites": [["Ge", "2a", 0, 0, 0], ["Ge", "2a", 0.028, 0, 0.3565], ["Ge", "2a", 0.1241, 0, 0.4375], ["Ge", "2a", 0.4036, 0, 0.1725], ["Ge", "2a", 0.528, 0, 0.6073], ["Ge", "2a", 0.6534, 0, 0.0443], ["Ge", "2a", 0.7478, 0, 0.6263], ["Ge", "2a", 0.7795, 0, 0.4808], ["Ge", "2a", 0.8702, 0, 0.0582], ["Ge", "2a", 0.9038, 0, 0.9169], ["Si", "2a", 0.0295, 0, 0.8557], ["Si", "2a", 0.1222, 0, 0.9321], ["Si", "2a", 0.1537, 0, 0.7935], ["Si", "2a", 0.1549, 0, 0.2944], ["Si", "2a", 0.2475, 0, 0.3697], ["Si", "2a", 0.2467, 0, 0.8731], ["Si", "2a", 0.279, 0, 0.2312], ["Si", "2a", 0.2797, 0, 0.7366], ["Si", "2a", 0.372, 0, 0.3137], ["Si", "2a", 0.3721, 0, 0.8071], ["Si", "2a", 0.4039, 0, 0.6694], ["Si", "2a", 0.497, 0, 0.7498], ["Si", "2a", 0.4976, 0, 0.2463], ["Si", "2a", 0.5304, 0, 0.1109], ["Si", "2a", 0.623, 0, 0.1881], ["Si", "2a", 0.6228, 0, 0.6863], ["Si", "2a", 0.6539, 0, 0.5482], ["Si", "2a", 0.7482, 0, 0.1236], ["Si", "2a", 0.7762, 0, 0.9805], ["Si", "2a", 0.8741, 0, 0.5619], ["Si", "2a", 0.9033, 0, 0.4206], ["Si", "2a", 0.9959, 0, 0.4966]], "relaxed_in": "r²SCAN", "starting_structure": "a calculated one from the Open Quantum Materials Database"}, "ground_state": {"method": "r²SCAN", "program": "our DFT code", "energy_above_hull_meV_per_atom": 7, "magnetic_order": "none"}, "notes_on_the_results": {"notes": ["Charges from +1 to −1 were calculated, in a supercell of 96 atoms whose images lie 11.7 Å apart. There, at one mean-value k-point, away from Γ, VASP relaxed twelve defect structures with PBEsol, and then, with r²SCAN, the best at each charge that the defect held. A relaxation stops, often at its first step in the second functional, once it is predicted to gain under 4 meV more in the first or 8 meV in the second, and that gain is counted. One that runs out of steps may have up to 50 meV left. The size correction (after Kumagai and Oba) uses a static permittivity of 12.6 to 12.7 by axis. Of three sites it is on the one that is lowest at a charge of +1, by 0.04 and 0.06 eV in PBEsol. Its other charges were started only there, and on another site its levels may differ. Of the ten sites that Ge has, only three were calculated.", "Aligned by the mean electrostatic potential, HSE06's valence-band top lies 0.22 eV below r²SCAN's, and its conduction-band bottom 0.11 eV above r²SCAN's, whose gap is 0.72 eV with the supercell's settings. Unless it is said below, a deep level stays put while those edges move, so its depth changes by that edge's shift.", "The level (+1/0) is shallow: no deeper state of its electron was found by a search that began in PBEsol, and a hydrogen-like model with a calculated band mass of 0.31 free-electron masses binds it by roughly 0.027 eV.", "At a charge of +1, it has 1 Si at 2.56 Å and 3 Ge at 2.60 Å, where Ge had 1 Si at 2.39 Å and 3 Ge at 2.43 Å.", "These energies put the crystal 7 meV per atom above its competing phases of other formulas, which is within the functional's error, so it is taken as level with them, which narrows the chemical potentials' range or fixes them.", "At a charge of −1 the extra electrons spread widely from each of the search's usual starting structures that settled in PBEsol, whose conduction band lies too low. So four distorted starting structures were relaxed again at a k-point where that band lies 0.18 eV higher. None gave a settled structure with those electrons localised in the gap. A DX centre isn't ruled out.", "The remaining notes are on the crystal's structure and ground state.", "At its size, the gap in r²SCAN is typically 20 to 40% too narrow, by our tests, and can be under half the real one."], "on_the_method": {"known_error": "Twenty donors' levels were 0.15 eV from measured ones on average, but the seven deeper than 0.1 eV were 0.4 off and the worst 1.4; formation energies were 0.5 eV off for Schottky and Frenkel pairs, nearly all in halides, and a like calculation of neutral oxygen vacancies was 0.8 eV off."}}, "run_times": {"this_property": ["Our DFT code, r²SCAN single point (32 atoms, 20 k-points): 22 s on 4 vCPUs (AMD EPYC).", "Our DFT code, HSE06 single point with band energies (32 atoms, 20 k-points, bands at 3 k-points): 5.2 min on 32 vCPUs (AMD EPYC).", "Our DFT code, r²SCAN single point with band energies (32 atoms, 48 k-points, bands at 4 k-points): 17 s on 16 vCPUs (AMD EPYC).", "Our DFT code, r²SCAN DFPT Γ-point phonons, permittivity and Born charges with their ground state (32 atoms, 80 k-points, further k-points of its own for the field's response): 23 min on 16 vCPUs (AMD EPYC).", "pydefect, finite-size charge corrections, 11 runs: 2 to 4 s each on 4 vCPUs (AMD EPYC), summing to 32 s.", "Its runs, timed or not, include those on the perfect crystal, and any on an element, but not those behind its hull of competing phases."]}}